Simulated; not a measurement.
{"formula": "Hg4TeSe2S", "space_group": "I-42m", "property": "surface energy and work function", "of": {"face": "(1 1 0)", "terminations": ["Hg2TeS, with Hg at 2.04 Å beneath it as cut", "Hg, with 2 Se at 0.15 Å beneath it as cut"]}, "method": {"name": "r²SCAN+rVV10 on a slab", "program": "dft", "known_error": "In our r²SCAN tests, work functions were 0.2 eV too low on average and up to 0.7 (37 faces of 16 crystals), and five elements' mean surface energies within 21% of measurement; compounds' are untested."}, "notes": ["The surface stress is rough: in our test on one face of a metal, it went from 0.8 to 1.9 N/m with the mesh and the thickness.", "The cut breaks 3.7 Hg–Se (2.67 Å), 1.9 Hg–S (2.56 Å) and 1.9 Hg–Te (2.80 Å) bonds per nm², for the two new faces together.", "The slab's two sides differ, so its energy and stress are their means, and any pair of numbers is in the order of the terminations.", "The slab is bare and stoichiometric. A learned potential (PET-OMat) chose its cut and starting positions, from which r²SCAN+rVV10 relaxed it, with its middle held. A reconstruction may have been missed, and no other thickness was tried.", "The values leave out spin–orbit coupling."], "caution": "Some of these results are doubtful; see the notes after them.", "values": {"mean_surface_energy_J_per_m2": 0.31, "work_function_eV": null, "mean_tensile_surface_stress_averaged_over_directions_N_per_m": 0.3, "outer_atoms_move_out_from_slab_middle_A": [{"Hg": -0.59, "Te": 0.31, "S": 0.11}, {"Hg": -0.62}]}, "structure": {"cell": {"a": 6.181, "c": 12.323}, "sites": [["Hg", "8i", 0.2331, 0.2331, 0.374], ["Te", "2a", 0, 0, 0], ["Se", "4d", 0, 0.5, 0.25], ["S", "2b", 0, 0, 0.5]], "relaxed_in": "r²SCAN+rVV10", "starting_structure": "a calculated one from the Alexandria database", "slab": {"atoms": 24, "thickness_A": 13.1, "surface_cell": {"a": 7.55, "b": 7.55, "gamma": 109.3}}}, "ground_state": {"method": "r²SCAN+rVV10", "program": "dft", "energy_above_hull_meV_per_atom": 30, "magnetic_order": "none"}, "notes_on_the_results": {"notes": ["The crystal has next to no gap, but the slab has one of 0.49 eV, and its Fermi level is taken at the middle of that. So its levels are unreliable, and aren't given as values.", "The atoms of so soft a crystal can stay where the learned potential left them, with forces under the limit, so the outer atoms' moves are unsure.", "Another cut of this face gives 0.41 J/m².", "The remaining notes are on the crystal's structure and ground state.", "The ground state's bands, in r²SCAN+rVV10, touch or overlap only slightly, and that functional can close a real gap."]}, "run_times": {"this_property": ["The learned potential PET-OMat, first guess at the structure, which DFT may not use (8 atoms): 8 s on 4 vCPUs (AMD EPYC).", "The learned potential PET-OMat, screening and relaxations of candidate slabs, 3 runs (at most 112 atoms): from 73 s (1 face) to 6.0 min (13 faces) on 16 vCPUs, summing to 9.8 min.", "r²SCAN+rVV10 relaxation in a fixed cell, 6 runs (cell with vacuum): from 64 s (24 atoms, 25 k-points, 7 steps) to 5.9 min (48 atoms, 18 k-points, 9 steps) on 16 vCPUs (AMD EPYC), summing to 20 min.", "r²SCAN+rVV10 single point, 10 runs: from 33 s (8 atoms, 891 k-points) to 3.7 min (48 atoms, 40 k-points, cell with vacuum) on 16 vCPUs (AMD EPYC), summing to 18 min.", "r²SCAN+rVV10 single point with band energies, 5 runs (cell with vacuum): from 91 s (24 atoms, 64 k-points, bands at 13 k-points) to 4.7 min (48 atoms, 36 k-points, bands at 14 k-points) on 16 vCPUs (AMD EPYC), summing to 15 min.", "Together these used 17 vCPU-hours.", "These runs were for 6 cuts of its faces together."]}}